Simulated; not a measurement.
{"formula": "HgMnS2", "space_group": "R-3m", "property": "relaxed structure and formation energy", "method": {"name": "r²SCAN", "program": "our DFT code", "known_error": "On compounds other than oxides and halides in our tests, it missed measured formation enthalpies by 0.06 eV per atom and volumes by 1.6% on average. Its competing phases and elements may have used any of our builds. Put on one zero, their energies agreed within 0.13 meV per atom in nine of ten, but about one magnetic run in fifty ended in another state."}, "notes": ["A learned potential took the relaxation's first steps, and DFT finished it. No distortion of lower symmetry was looked for, except any that an order of spins or orbitals brings, so the crystal may be unstable against one.", "The values with spin–orbit coupling rest on a further run, with no atom moved and the spins started along c. All the others leave it out. In our tests on six compounds, our DFT code and VASP differed by 0.01 eV per atom on average in the coupling's effect on the formation energy.", "The hull is built from a list of measured and predicted phases of these elements, in the same method. Most of those were relaxed by a learned potential and then loosely by DFT, which in a few left the potential's cell as it was.", "In our tests the cohesive energies of 22 transition metals missed by 0.4 eV per atom on average, and a compound carries its elements' errors in proportion.", "Its gap is called direct or indirect in the zone of the magnetic cell, which is twice as large as the crystal's primitive cell and folds its bands.", "r²SCAN can choose the wrong magnetic order, or give one to a crystal that really has none."], "caution": "Some of these results are doubtful; see the notes after them.", "values": {"formation_energy_eV_per_atom": -0.578, "energy_above_hull_meV_per_atom": 102, "cohesive_energy_eV_per_atom": 2.98, "band_gap_eV": 0.17, "gap_is_direct": false, "least_direct_gap_eV": 0.28, "density_g_per_cm3": 6.0, "volume_Å3_per_atom": 22.12, "magnetic_order": "antiferromagnetic", "kind_of_order_is_decided_in_this_method": true, "net_moment_μB_per_formula_unit": 0.0, "formation_energy_with_spin_orbit_eV_per_atom": -0.565, "band_gap_with_spin_orbit_eV": 0.16, "dimensions_of_bonding": 3, "is_polar": false, "nearest_neighbours_Å": {"Mn–S": 2.35, "Hg–S": 3.2}, "neighbours": {"Hg": "2 S at 3.20 Å and 6 Hg at 3.36 Å", "Mn": "6 S at 2.35 Å [MnS₆ octahedron]", "S": "3 Mn at 2.35 Å and 1 Hg at 3.20 Å"}, "shortest_distances_of_other_pairs_Å": {"Mn–Mn": 3.36}, "lowest_mixture_of_other_formulas": [{"formula": "HgS", "space_group": "P3_221", "share_of_atoms": 0.5, "formation_energy_eV_per_atom": -0.24, "structure_is_from": "the Materials Project"}, {"formula": "MnS", "space_group": "F-43m", "share_of_atoms": 0.5, "formation_energy_eV_per_atom": -1.12, "structure_is_from": "the Materials Project"}], "energy_above_that_mixture_meV_per_atom": 102}, "structure": {"cell": {"a": 3.362, "c": 27.114}, "sites": [["Hg", "3a", 0, 0, 0], ["Mn", "3b", 0, 0, 0.5], ["S", "6c", 0, 0, 0.1181]], "relaxed_in": "r²SCAN", "before_relaxation": {"source": "a calculated one from the Alexandria database", "space_group": "R-3m", "cell": {"a": 3.346, "c": 27.51}, "sites": [["Hg", "3a", 0, 0, 0], ["Mn", "3b", 0, 0, 0.5], ["S", "6c", 0, 0, 0.1188]]}}, "notes_on_the_results": {"notes": ["Through its 6 S, Mn shares edges with 6 Mn. That count leaves out Hg.", "The formation energy is relative to solid Hg, antiferromagnetic δ-Mn (lower in r²SCAN than its usual form) and orthorhombic S₈.", "Another structure of this formula, one from the Materials Project in space group R3m, lies 66 meV per atom below the crystal. That structure has a formation energy of −0.644 eV per atom and 23.7 Å³ per atom, and is listed with 4 atoms in its primitive cell. On its own mesh of k-points, that structure's gap is 0.9 eV in r²SCAN (a full calculation may find another magnetic order, and a gap that differs by about 1 eV).", "The MnS in the mixture lies 45 meV per atom below its usual form, which is in space group Fm-3m (COD 9008675).", "Spin–orbit coupling changes the gap by at most a third, and on average narrows the direct gaps by under a third of the least one, so the bands are taken not to be inverted by it.", "Calculated moments can open a gap as narrow as this crystal's in one that is really a metal, as r²SCAN's do in TaSe₂, though a real gap may also be wider."]}, "run_times": {"relaxation_and_ground_state": ["The learned potential PET-OMat, first guess at the structure, which DFT may not use (4 atoms): 10 s on 4 vCPUs (AMD EPYC).", "Our DFT code, r²SCAN single point, 8 runs (spin-polarised): from 7 s (4 atoms, 98 k-points) to 21 s (4 atoms, 800 k-points, light settings) on 4 vCPUs, summing to 99 s.", "Our DFT code, r²SCAN single point, 6 runs (spin-polarised, light settings): from 7 s (8 atoms, 392 k-points) to 37 s (16 atoms, 400 k-points) on 16 vCPUs (Intel Xeon), summing to 1.9 min.", "Our DFT code, r²SCAN relaxation, 3 runs (spin-polarised): from 9 s (4 atoms, 578 k-points, 7 steps) to 32 s (8 atoms, 1,323 k-points, 6 steps) on 16 vCPUs (Intel Xeon), summing to 57 s.", "Our DFT code, r²SCAN single point with band energies, 2 runs (8 atoms, 1,323 k-points, bands at 83 k-points, spin-polarised): 14 to 35 s each on 16 vCPUs (Intel Xeon).", "Our DFT code, r²SCAN single point with band energies (8 atoms, 100 k-points, bands at 11 k-points, spin-polarised): 18 s on 4 vCPUs (Intel Xeon).", "Our DFT code, r²SCAN+SOC single point with band energies, 2 runs (8 atoms, 100 k-points): 13 s (bands at 11 k-points) and 32 s (with a search for the band edges over many further k-points) on 16 vCPUs (Intel Xeon).", "Together these used 78 vCPU-minutes."]}}